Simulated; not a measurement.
{"material": "amorphous SiO₂/largely crystalline HfO₂ with an oxide layer of 50% Mg and 50% Th", "family": "dipole layers between amorphous silica and largely crystalline hafnia", "design": {"dopant": "Th", "codopant": "Mg", "share": 50}, "added_cations_1e14_per_cm2": {"Mg": 3.63, "Th": 3.63}, "method": "Learned potentials made this structure. NEP89 quenched the two films, and PET-MAD relaxed them, and then, with every mass set to 25 u, melted the middle of the stack at 5000 K, held it at 3200 K for 4.5 ps, cooled it to 1400 K in 9 ps and then to 100 K, and relaxed it. r²SCAN at 500 eV (PAW, Γ point, dipole correction) then relaxed it for up to 12 steps, towards 0.12 eV/Å. Atoms tagged 0 stayed where the potentials put them, and those tagged 2 moved as one body. The undoped stacks' and crystalline oxides' values were calculated beforehand in the DFT code, with the same PAW files. A threshold shift is the vacuum step of a blank, which is the same stack with a layer of HfO₂, less this stack's.", "check_against_measurements": "This method missed its check: for six elements, differences between mean shifts were 0.32 V off, where 0.25 was allowed and predicting no change gives 0.44. That supports a large change's direction, and not its size. The other quantities are unchecked. No measured shift was compared for Th.", "limits": "There is no silicon channel, gate metal or fixed charge, and the layer was put at the interface by hand. The potentials have no explicit long-range electrostatics. PET-MAD's energies favour large dipoles more than r²SCAN's do, so it probably exaggerates differences between layers. The slab's free faces can set its gap. The melt's height is fixed by an assumed volume for each oxide, which the added thickness mostly repeats.", "note": "This is one small glass. Its step scatters from glass to glass by 0.6 to 1.2 V, depending on the layer, so only the mean of many is a prediction. A state's shares are as the DFT code divides it among the atoms, and another division would give other shares.", "zero_of_the_shifts": "The blank only adds HfO₂ to HfO₂, which should shift nothing, yet its vacuum step lies 0.26 ± 0.05 V from that of the stack with no layer, for an unknown cause. So the zero of these shifts is unsure by about that much, and those from the blank were mostly more negative than the measured ones.", "threshold_shift_of_all_cells_V": {"mean": -0.279, "standard_error": 0.066, "cells": 128, "mean_from_the_stack_with_no_layer": -0.014}, "r2SCAN": {"vacuum_step_hafnia_less_silica_eV": -0.612, "slab_gap_eV": 4.036, "highest_filled_state_shares": {"Si": 0.01, "O": 0.92, "Hf": 0.02, "Th": 0.03, "Mg": 0.02}, "lowest_empty_state_shares": {"Si": 0.02, "O": 0.22, "Hf": 0.0, "Th": 0.75, "Mg": 0.0}, "threshold_shift_V": -0.896, "largest_force_left_eV_per_angstrom": 0.06, "dopants": {"Mg": {"effective_coordination_number": 4.03, "oxygen_bond_angstrom": 2.005, "share_of_its_oxygens_on_Si": 0.6, "share_of_its_oxygens_on_Hf": 0.4}, "Th": {"effective_coordination_number": 5.37, "oxygen_bond_angstrom": 2.334, "share_of_its_oxygens_on_Si": 0.6, "share_of_its_oxygens_on_Hf": 0.35}}, "Si_O_Si_bridges": 41, "oxygens_on_one_Si": 14, "O_O_bonds": 0}, "structure_from_the_learned_potentials": {"cell_angstrom": [10.5, 10.5, 29.0], "elements": "Si O O O O O O Si O Si O O Si O Si Si O O O O O O O Si O Si Si Si O Si O O Si O Si O O O Si Si O O O O O O Si Si O O O O O O Si Si O O O O O Si Si O O O O Si O Si O Si O Hf Hf O Hf Hf Hf O O Hf Hf O O Hf Hf O Hf O O O O O O O Hf O Hf Hf O O O Hf O O O O O O Hf O O Hf O O O Hf O O O Hf O O O Hf O Hf O O O O O O O Hf Hf O Hf Hf O O O O O O Th Th O O Mg Th O O O Th Mg O O Mg O Mg O O", "tags": "00010101010100010110011010101001110000010110100111100011001011001011111012222121222122121121212221111221221122111111122222211221112121211221211111111111111111111111", "positions_angstrom": [[4.192, 7.309, 6.286], [10.113, 2.678, 6.962], [5.676, 0.878, 5.164], [3.969, 4.495, 12.554], [7.445, 2.252, 6.67], [4.827, 6.22, 14.321], [2.158, 2.069, 6.441], [6.637, 9.212, 11.491], [2.629, 6.923, 6.059], [2.241, 1.332, 12.459], [1.363, 6.406, 8.387], [1.827, 5.871, 10.914], [7.486, 5.762, 8.621], [6.693, 7.176, 8.508], [5.198, 10.013, 5.983], [8.567, 0.248, 9.855], [8.448, 8.192, 6.42], [7.6, 5.118, 10.064], [6.092, 6.051, 11.935], [10.499, 6.681, 6.019], [5.989, 3.708, 5.296], [3.717, 3.193, 10.18], [2.311, 8.279, 10.258], [3.377, 1.341, 7.236], [0.008, 7.638, 11.942], [1.363, 6.176, 6.759], [9.221, 8.089, 12.948], [5.959, 2.256, 6.047], [5.595, 9.068, 12.761], [1.162, 3.162, 7.122], [6.44, 9.789, 7.005], [8.133, 4.402, 12.48], [2.323, 6.801, 9.662], [9.885, 10.472, 10.66], [8.837, 1.728, 7.267], [5.156, 6.067, 5.927], [8.263, 9.516, 8.823], [6.666, 4.734, 7.667], [5.213, 7.354, 9.124], [9.244, 5.038, 13.446], [4.788, 8.552, 5.38], [5.992, 3.402, 11.407], [4.045, 6.381, 9.853], [4.737, 2.256, 7.147], [9.801, 9.22, 13.887], [1.644, 3.34, 8.678], [6.424, 5.077, 6.073], [6.11, 2.631, 15.627], [7.93, 6.711, 19.567], [7.406, 3.046, 16.494], [1.416, 1.935, 13.701], [8.926, 6.031, 7.937], [8.643, 1.626, 8.875], [3.774, 10.405, 6.653], [4.405, 3.182, 11.64], [6.92, 4.739, 11.487], [4.245, 7.67, 7.884], [7.83, 5.786, 5.572], [7.172, 0.095, 10.825], [1.404, 4.589, 6.436], [1.998, 10.233, 12.566], [1.061, 6.396, 12.245], [8.938, 6.659, 6.427], [8.978, 0.225, 6.655], [8.736, 6.641, 13.711], [2.813, 1.052, 8.734], [0.205, 5.14, 12.735], [2.426, 2.341, 9.679], [1.658, 1.824, 10.99], [4.375, 4.627, 14.162], [5.706, 3.79, 14.51], [8.029, 9.513, 7.212], [7.029, 8.434, 15.805], [9.467, 1.476, 23.409], [4.219, 9.31, 22.308], [0.72, 7.871, 23.832], [5.968, 1.474, 23.41], [0.994, 3.088, 18.042], [9.467, 6.726, 23.408], [4.194, 9.808, 20.102], [2.469, 8.193, 22.016], [7.717, 9.312, 22.311], [2.468, 6.722, 23.405], [4.172, 4.349, 20.221], [0.714, 5.43, 23.775], [0.718, 4.059, 22.306], [9.585, 5.511, 19.665], [7.713, 5.432, 23.781], [2.209, 0.348, 19.69], [0.652, 9.47, 20.162], [7.719, 2.625, 23.835], [0.839, 4.694, 16.481], [5.968, 2.945, 22.02], [2.424, 7.01, 18.147], [7.719, 7.874, 23.836], [4.217, 7.871, 23.834], [7.716, 4.062, 22.309], [4.18, 6.913, 19.916], [7.89, 7.611, 17.561], [6.064, 0.208, 19.603], [7.631, 9.563, 20.221], [2.468, 2.942, 22.014], [4.216, 2.622, 23.834], [4.126, 8.343, 18.366], [7.713, 0.183, 23.784], [9.456, 0.223, 21.824], [3.146, 10.244, 15.102], [4.065, 7.935, 16.381], [0.72, 2.621, 23.833], [2.463, 0.218, 21.823], [2.493, 5.663, 19.752], [9.813, 6.608, 17.846], [2.694, 4.459, 18.068], [4.315, 3.262, 18.391], [9.382, 9.208, 18.1], [7.742, 6.008, 16.438], [2.318, 9.57, 18.203], [0.718, 9.309, 22.307], [9.466, 8.197, 22.02], [5.963, 0.222, 21.824], [0.714, 0.18, 23.776], [4.218, 4.06, 22.307], [2.464, 5.468, 21.822], [5.715, 2.133, 19.343], [2.774, 1.999, 18.77], [5.968, 6.723, 23.408], [5.962, 5.471, 21.822], [6.021, 5.925, 19.74], [7.964, 1.226, 18.886], [0.7, 6.793, 19.953], [4.218, 0.18, 23.779], [9.446, 3.885, 18.238], [5.969, 8.196, 22.02], [0.384, 1.388, 19.242], [9.455, 5.472, 21.823], [7.5, 3.134, 18.495], [9.38, 0.045, 19.637], [9.467, 2.947, 22.02], [2.468, 1.473, 23.407], [0.659, 8.152, 18.36], [4.217, 5.429, 23.778], [5.944, 4.571, 18.271], [7.746, 4.266, 20.205], [0.843, 4.224, 20.063], [0.975, 8.222, 16.231], [5.571, 8.385, 10.387], [5.317, 9.872, 15.466], [4.248, 7.213, 12.23], [6.327, 1.221, 14.896], [0.884, 1.902, 16.415], [1.003, 3.36, 14.978], [1.073, 10.361, 15.07], [6.001, 7.484, 18.34], [3.832, 1.868, 12.425], [7.968, 8.391, 11.95], [2.343, 6.412, 15.952], [6.832, 6.67, 14.902], [4.817, 2.513, 16.606], [3.015, 4.374, 14.958], [0.923, 9.46, 11.106], [5.41, 10.022, 17.821], [9.368, 4.958, 16.507], [2.171, 6.892, 13.325], [9.52, 4.164, 14.72]]}, "structure_after_r2SCAN": {"cell_angstrom": [10.5, 10.5, 29.0], "elements": "Si O O O O O O Si O Si O O Si O Si Si O O O O O O O Si O Si Si Si O Si O O Si O Si O O O Si Si O O O O O O Si Si O O O O O O Si Si O O O O O Si Si O O O O Si O Si O Si O Hf Hf O Hf Hf Hf O O Hf Hf O O Hf Hf O Hf O O O O O O O Hf O Hf Hf O O O Hf O O O O O O Hf O O Hf O O O Hf O O O Hf O O O Hf O Hf O O O O O O O Hf Hf O Hf Hf O O O O O O Th Th O O Mg Th O O O Th Mg O O Mg O Mg O O", "tags": "00010101010100010110011010101001110000010110100111100011001011001011111012222121222122121121212221111221221122111111122222211221112121211221211111111111111111111111", "positions_angstrom": [[4.192, 7.309, 6.286], [10.113, 2.678, 6.962], [5.676, 0.878, 5.164], [3.887, 4.528, 12.538], [7.445, 2.252, 6.67], [4.73, 6.267, 14.286], [2.158, 2.069, 6.441], [6.582, 9.246, 11.461], [2.629, 6.923, 6.059], [2.165, 1.369, 12.467], [1.363, 6.406, 8.387], [1.78, 5.89, 10.922], [7.486, 5.762, 8.621], [6.693, 7.176, 8.508], [5.198, 10.013, 5.983], [8.539, 0.258, 9.858], [8.448, 8.192, 6.42], [7.566, 5.108, 10.056], [6.027, 6.077, 11.892], [10.499, 6.681, 6.019], [5.989, 3.708, 5.296], [3.701, 3.196, 10.176], [2.27, 8.29, 10.259], [3.377, 1.341, 7.236], [-0.076, 7.641, 11.912], [1.363, 6.176, 6.759], [9.141, 8.104, 12.919], [5.959, 2.256, 6.047], [5.518, 9.111, 12.715], [1.162, 3.162, 7.122], [6.44, 9.789, 7.005], [8.084, 4.435, 12.458], [2.305, 6.808, 9.673], [9.847, 10.473, 10.672], [8.837, 1.728, 7.267], [5.156, 6.067, 5.927], [8.263, 9.516, 8.823], [6.666, 4.734, 7.667], [5.213, 7.354, 9.124], [9.165, 5.067, 13.45], [4.788, 8.552, 5.38], [5.938, 3.419, 11.428], [4.021, 6.402, 9.853], [4.737, 2.256, 7.147], [9.708, 9.249, 13.845], [1.644, 3.34, 8.678], [6.424, 5.077, 6.073], [5.978, 2.644, 15.601], [7.739, 6.747, 19.555], [7.264, 3.064, 16.48], [1.326, 1.989, 13.689], [8.926, 6.031, 7.937], [8.643, 1.626, 8.875], [3.774, 10.405, 6.653], [4.351, 3.204, 11.655], [6.861, 4.76, 11.48], [4.245, 7.67, 7.884], [7.83, 5.786, 5.572], [7.128, 0.124, 10.797], [1.404, 4.589, 6.436], [1.919, 10.275, 12.562], [0.99, 6.422, 12.239], [8.938, 6.659, 6.427], [8.978, 0.225, 6.655], [8.673, 6.672, 13.705], [2.813, 1.052, 8.734], [0.151, 5.171, 12.775], [2.415, 2.34, 9.683], [1.613, 1.849, 10.979], [4.27, 4.669, 14.153], [5.596, 3.833, 14.502], [8.029, 9.513, 7.212], [6.872, 8.47, 15.81], [9.259, 1.523, 23.387], [4.011, 9.356, 22.286], [0.512, 7.917, 23.81], [5.76, 1.521, 23.387], [0.809, 3.121, 18.041], [9.259, 6.772, 23.386], [3.99, 9.842, 20.084], [2.261, 8.239, 21.993], [7.508, 9.359, 22.289], [2.26, 6.769, 23.383], [3.98, 4.381, 20.191], [0.506, 5.476, 23.752], [0.51, 4.105, 22.284], [9.392, 5.557, 19.646], [7.505, 5.479, 23.759], [2.012, 0.385, 19.667], [0.45, 9.511, 20.133], [7.511, 2.671, 23.813], [0.695, 4.791, 16.441], [5.76, 2.991, 21.998], [2.24, 7.056, 18.141], [7.511, 7.92, 23.814], [4.009, 7.917, 23.812], [7.508, 4.109, 22.287], [3.983, 6.952, 19.916], [7.709, 7.652, 17.569], [5.87, 0.269, 19.599], [7.432, 9.603, 20.198], [2.26, 2.989, 21.992], [4.008, 2.668, 23.812], [3.944, 8.38, 18.374], [7.505, 0.23, 23.762], [9.248, 0.27, 21.802], [3.004, 10.295, 15.093], [3.911, 7.978, 16.376], [0.512, 2.667, 23.811], [2.255, 0.265, 21.801], [2.306, 5.695, 19.733], [9.634, 6.657, 17.841], [2.511, 4.496, 18.046], [4.126, 3.294, 18.348], [9.188, 9.252, 18.082], [7.58, 6.036, 16.454], [2.126, 9.62, 18.181], [0.51, 9.355, 22.285], [9.258, 8.244, 21.998], [5.755, 0.268, 21.802], [0.506, 0.226, 23.754], [4.01, 4.106, 22.285], [2.256, 5.515, 21.8], [5.519, 2.183, 19.323], [2.588, 2.031, 18.753], [5.76, 6.769, 23.386], [5.754, 5.518, 21.8], [5.822, 5.946, 19.715], [7.758, 1.267, 18.877], [0.509, 6.836, 19.945], [4.01, 0.226, 23.757], [9.269, 3.928, 18.221], [5.761, 8.242, 21.998], [0.189, 1.427, 19.217], [9.247, 5.519, 21.801], [7.311, 3.174, 18.47], [9.174, 0.087, 19.616], [9.259, 2.993, 21.998], [2.26, 1.52, 23.384], [0.472, 8.194, 18.35], [4.009, 5.475, 23.756], [5.745, 4.609, 18.228], [7.541, 4.309, 20.177], [0.648, 4.265, 20.045], [0.816, 8.288, 16.213], [5.544, 8.423, 10.346], [5.146, 9.911, 15.494], [4.187, 7.264, 12.225], [6.199, 1.244, 14.857], [0.715, 1.968, 16.406], [0.898, 3.416, 14.969], [0.929, 10.414, 15.076], [5.807, 7.505, 18.333], [3.758, 1.902, 12.441], [7.895, 8.4, 11.919], [2.184, 6.477, 15.939], [6.684, 6.707, 14.931], [4.678, 2.521, 16.578], [2.911, 4.433, 14.95], [0.885, 9.472, 11.113], [5.229, 10.058, 17.822], [9.215, 5.005, 16.494], [2.093, 6.956, 13.307], [9.386, 4.178, 14.719]]}, "run_times": ["melt and quench of 2 cells with the learned potential PET-MAD, 64 runs (164 atoms): 2,047 to 6,307 s each on 4 vCPUs (AMD EPYC, Intel Xeon).", "r²SCAN relaxation, 128 runs (164 atoms): 174 to 1,179 s each on 16 vCPUs (AMD EPYC, Intel Xeon).", "HSE06 single point, 4 runs (164 atoms): 700 to 747 s each on 16 vCPUs (AMD EPYC)."]}